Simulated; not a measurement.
{"formula": "C13H11NSSe", "space_group": "P-1", "property": "effective masses", "method": {"name": "r²SCAN+rVV10 without spin–orbit coupling or phonons, as the bare bands' conductivity masses, averaged over each edge's carriers at 300 K", "program": "The DFT code and BoltzTraP2 26.3.1"}, "notes": ["A carrier's mass is the harmonic mean over directions.", "The distance to the next band is the least at one k-point, among the states within 0.1 eV of the edge.", "Values are capped at 50 mₑ. A heavier mass is only rough, and the interpolation's noise can make it far too light.", "Coordinates of k are in the reciprocal axes of the conventional cell.", "The remaining notes are on the crystal's structure and ground state.", "In a crystal of molecules, the gap in r²SCAN+rVV10 was typically 35 to 45% narrower than by G₀W₀ in our tests."], "caution": "Some of these results are doubtful; see the notes after them.", "structure": {"cell": {"a": 8.553, "b": 8.679, "c": 9.138, "alpha": 75.76, "beta": 70.74, "gamma": 62.7}, "sites": [["C", "2i", 0.1215, 0.1902, 0.4589], ["C", "2i", 0.1222, 0.0655, 0.5956], ["C", "2i", 0.1312, 0.9571, 0.708], ["C", "2i", 0.1865, 0.3298, 0.8052], ["C", "2i", 0.1897, 0.4803, 0.8238], ["C", "2i", 0.2282, 0.1835, 0.9179], ["C", "2i", 0.2333, 0.4908, 0.9561], ["C", "2i", 0.2722, 0.6548, 0.0932], ["C", "2i", 0.2729, 0.189, 0.0471], ["C", "2i", 0.2757, 0.3427, 0.071], ["C", "2i", 0.3153, 0.517, 0.2153], ["C", "2i", 0.3164, 0.3605, 0.2024], ["C", "2i", 0.3598, 0.7543, 0.3367], ["H", "2i", 0.0364, 0.3242, 0.4862], ["H", "2i", 0.0768, 0.1646, 0.372], ["H", "2i", 0.1473, 0.8565, 0.806], ["H", "2i", 0.1549, 0.3216, 0.7026], ["H", "2i", 0.1617, 0.5933, 0.7372], ["H", "2i", 0.2267, 0.0652, 0.9004], ["H", "2i", 0.2228, 0.8538, 0.3378], ["H", "2i", 0.2684, 0.7797, 0.0997], ["H", "2i", 0.3094, 0.075, 0.1319], ["H", "2i", 0.4036, 0.7662, 0.4311], ["H", "2i", 0.4559, 0.768, 0.2268], ["N", "2i", 0.2334, 0.6429, 0.9703], ["Se", "2i", 0.3756, 0.1703, 0.3639], ["S", "2i", 0.3655, 0.538, 0.3786]], "relaxed_in": "r²SCAN+rVV10", "starting_structure": "a measured one from the Crystallography Open Database"}, "values": {"electron_mass_mₑ": 8.6, "electron_masses_by_direction_mₑ": {"at 3° from [1−11]": 3.5, "at 14° from b": 23, "at 22° from [10−1]": "over 50"}, "electron_density_of_states_mass_mₑ": 11, "effective_density_of_conduction_states_at_300_K_per_cm3": 9.1e+20, "conduction_bottom_at": "zone-boundary point k = (0, 0, 0.5)", "distance_to_the_next_conduction_band_eV": 0.06, "hole_mass_mₑ": 4.5, "hole_masses_by_direction_mₑ": {"at 10° from c": 2.6, "at 23° from [11−1]": 5.0, "at 19° from the normal to the ac plane": 12}, "hole_density_of_states_mass_mₑ": 4.2, "effective_density_of_valence_states_at_300_K_per_cm3": 2.1e+20, "valence_top_at": "zone-boundary point k = (0.5, 0.5, 0.5)", "distance_to_the_next_valence_band_eV": 0.05}, "ground_state": {"method": "r²SCAN+rVV10", "program": "dft", "energy_above_hull_meV_per_atom": 273, "magnetic_order": "none"}, "notes_on_the_results": {"notes": ["Electrons, whose edge lies at the zone-boundary point k = (0, 0, 0.5): 3.48 mₑ at 3° from [1−11], 22.8 at 14° from b and 62 at 22° from [10−1], with a harmonic mean of 8.63. Their density-of-states mass, with all bands and valleys, is 11.0 mₑ. At the edge's own wavevector, the next band lies 0.27 eV higher. Among the states within 0.1 eV of the edge, that vertical distance falls to about 0.06 eV.", "HSE06 puts the conduction bottom at zone-boundary point k = (0.5, 0, 0), so the electrons' masses may differ from these."], "on_the_method": {"known_error": "We have no test on crystals of molecules or on bands as narrow as its electrons' and holes', whose masses depend strongly on the functional, and whose real carriers often hop as small polarons."}}, "run_times": {"this_property": ["r²SCAN+rVV10 single point with band energies, 5 runs (54 atoms, 3×3×3 k-mesh): from 17 s (bands at 51 k-points) to 96 s (bands at 320 k-points) on 16 vCPUs (Intel Xeon), summing to 5.1 min.", "BoltzTraP2, band interpolation and Boltzmann transport (54 atoms, 5 bands, 386 irreducible k-points): 4 s on 4 vCPUs (Intel Xeon).", "Together these used 82 vCPU-minutes."]}}